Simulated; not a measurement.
{"formula": "Ba3Sr2Ca2", "space_group": "C2/m", "property": "orbital make-up of the electronic states", "method": {"name": "r²SCAN, with Löwdin's projections of the states", "program": "our DFT code", "known_error": "In our tests on 61 crystals, our DFT code and VASP agreed within 0.05 eV on a centre and 1 point on a share nine times in ten, but another choice of orbitals often changes a share by 10 to 60% of itself, and typically moves a centre by 0.1 eV, or by 0.3 for an early metal's d and 0.7 for a metal's p."}, "notes": ["Our DFT code projects the states on free atoms' orbitals, made orthogonal by Löwdin's method, and our own script averages over energy, so counts and shares are approximate.", "A shell's centre is the mean energy of the middle 80% of its filled states, over all its element's atoms, and its marks are the means around their 10% and 90% points. Its count includes its share of the bonds, so a formally empty shell has one too.", "Energies are from the Fermi level, and states are counted down to −17 eV. A shell may have gaps between its marks, so its centre is a mean and needn't be a level. Weight in a distant band can pull a mark far out, and the centre too.", "Densities of states are of both spins, and are converged to about 5%, except beside narrow peaks and in dips. Those at the Fermi level are averaged over about 0.1 eV, so beside a steep edge they take in its tail.", "The rest of the states lies in shells that aren't named, such as most elements' outer s, or in no orbital, as between the atoms. Most metals' empty p shells aren't projected on, so their neighbours' counts and shares take in part of that weight.", "The empty d shells of Ba, Sr and Ca are projected on for the shares, and not for the counts.", "The d shells of Ba, Sr and Ca are wide enough to take in part of the neighbours' states, so their weight at the Fermi level can be too high.", "These states are calculated without spin–orbit coupling, which would split Ba 5p."], "caution": "The crystal's structure or ground state is in some doubt; see the notes after the results.", "structure": {"cell": {"a": 20.536, "b": 4.135, "c": 10.612, "beta": 119.03}, "sites": [["Ba", "2a", 0, 0, 0], ["Ba", "4i", 0.0756, 0, 0.4288], ["Sr", "4i", 0.3487, 0, 0.153], ["Ca", "4i", 0.2929, 0, 0.7122]], "relaxed_in": "r²SCAN", "starting_structure": "a calculated one from the Alexandria database"}, "values": {"filled_shells": {"Ba 5p": {"electrons_per_atom": 6.0, "centre_eV": -14.59, "lower_mark_eV": -14.8, "upper_mark_eV": -14.4}}, "states_at_the_fermi_level_per_eV_per_atom": 0.63, "mean_states_per_eV_per_atom_in_ranges_from_the_fermi_level": {"−1.5 to 0 eV": 0.97, "−0.3 to 0 eV": 1.17, "0 to 0.3 eV": 0.62, "0 to 1.5 eV": 1.54}, "shares_at_the_fermi_level_percent": {"Ba 5d": 44, "Sr 4d": 20, "Ca 3d": 15, "the rest": 22}, "states_at_the_fermi_level_per_eV_per_atom_of_its_element": {"Ba 5d": 0.64, "Sr 4d": 0.44, "Ca 3d": 0.32}}, "ground_state": {"method": "r²SCAN", "program": "our DFT code", "energy_above_hull_meV_per_atom": 35, "magnetic_order": "antiferromagnetic"}, "notes_on_the_results": {"notes": ["Within 1.5 eV of the Fermi level the density of states, per eV and atom and averaged over about 0.1 eV, is highest (2.01) at +0.65 eV. Within 1.5 eV of the Fermi level it is lowest (0.51) at +0.10 eV.", "The remaining notes are on the crystal's structure and ground state.", "Another structure of this formula, one from Alexandria in space group C2/m too but with its atoms arranged differently, lies 19 meV per atom below the crystal.", "Only some starts reach its moments, and DFT often gives such a metal moments that the real one lacks, so this one's may not be real."]}, "run_times": {"this_property": ["Our DFT code, r²SCAN single point with density of states, with its SCF unconverged, 2 runs (14 atoms, 9×9×9 k-mesh, 16×16×16 k-mesh for the density of states, spin-polarised): 64 min to 1.9 h each on 16 vCPUs (Intel Xeon).", "Our DFT code, r²SCAN single point with density of states, 2 runs (14 atoms, 9×9×9 k-mesh, 16×16×16 k-mesh for the density of states, spin-polarised): 42 to 44 min each on 32 vCPUs (Intel Xeon).", "Together these used 93 vCPU-hours.", "Of these, the runs added for the analysis of the shells (methods run: r²SCAN) used 41 vCPU-hours.", "Of these, the runs added for the analysis of the Fermi level (methods run: r²SCAN) used 52 vCPU-hours.", "A calculation may also rest on runs that weren't added for it."]}}